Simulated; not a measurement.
{"formula": "VPd12Te3", "space_group": "P4/mmm", "property": "a calculation that gave no result", "of": {"calculation": "a calculation of field gradients", "settings": {"element": "V", "spin_orbit": false}}, "method": {"name": "a calculation of field gradients, for the crystal as relaxed in r²SCAN", "program": "dft"}, "notes": ["The remaining notes are on the crystal's structure and ground state.", "r²SCAN can give a metal moments that are too large, or that the real one lacks, and can choose the wrong order."], "structure": {"cell": {"a": 3.982, "c": 16.458}, "sites": [["V", "1a", 0, 0, 0], ["Pd", "1c", 0.5, 0.5, 0], ["Pd", "1d", 0.5, 0.5, 0.5], ["Pd", "2h", 0.5, 0.5, 0.2353], ["Pd", "4i", 0, 0.5, 0.1119], ["Pd", "4i", 0, 0.5, 0.3686], ["Te", "1b", 0, 0, 0.5], ["Te", "2g", 0, 0, 0.25]], "relaxed_in": "r²SCAN", "starting_structure": "a calculated one from the Alexandria database"}, "ground_state": {"method": "r²SCAN", "program": "dft", "energy_above_hull_meV_per_atom": 93, "magnetic_order": "antiferromagnetic"}, "notes_on_the_results": {"notes": ["The electrons settled in another state when they were calculated again."]}, "run_times": {"this_calculation": ["r²SCAN single point with electric field gradients (32 atoms, 243 k-points, spin-polarised): 8.6 min on 32 vCPUs (Intel Xeon).", "r²SCAN single point with electric field gradients, 2 runs (32 atoms, 243 k-points, spin-polarised): 7.5 to 13 min each on 16 vCPUs (Intel Xeon).", "Together these used 10 vCPU-hours."]}}